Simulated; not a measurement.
{"formula": "Ag2HgSiSe3S", "space_group": "Cm", "property": "lattice thermal conductivity", "of": {"temperature_K": 600}, "method": {"name": "the phonons' Boltzmann equation with three-phonon, four-phonon and isotope scattering, and wave-like tunnelling between branches, on forces from r²SCAN+rVV10", "program": "The DFT code, phono3py 4.13 and FourPhonon 1.3, with our own scripts for the force constants", "known_error": "In our tests near 300 K, some in PBEsol, crystals that were too anharmonic for this method or had imaginary modes came out at 0.3 to 4 times the measured value."}, "notes": ["Se and S are ordered here on sites with like surroundings, over which a real sample may mix them at random. The conductivity is the ordered model's. Scattering by disorder is left out, so the disordered alloy's may be several times lower, above all where it mixes unlike masses.", "An element's sites are numbered in the order in which the structure lists them.", "Wavevectors q are in the reciprocal axes of the conventional cell.", "The values leave out spin–orbit coupling.", "The remaining notes are on the crystal's structure and ground state.", "r²SCAN+rVV10 puts Cu's and Ag's filled d levels too high, so such a compound's gap is typically 0.6 to 1.1 eV too narrow, and can close."], "caution": "Some of these results are doubtful; see the notes after them.", "structure": {"cell": {"a": 8.233, "b": 8.092, "c": 7.083, "beta": 124.71}, "sites": [["Ag", "4b", 0, 0.2216, 0], ["Hg", "2a", 0.5828, 0, 0.5001], ["Si", "2a", 1.0372, 0, 0.4786], ["Se", "2a", 0.6978, 0, 0.2221], ["Se", "4b", 0.1248, 0.2211, 0.7218], ["S", "2a", 0.1646, 0, 0.2918]], "relaxed_in": "r²SCAN+rVV10", "starting_structure": "a calculated one from the Open Quantum Materials Database"}, "values": {"conductivity_W_per_m_K": null}, "ground_state": {"method": "r²SCAN+rVV10", "program": "dft", "energy_above_hull_meV_per_atom": 42, "magnetic_order": "none"}, "notes_on_the_results": {"notes": ["The conductivity isn't settled, since in displacements as large as thermal motion's at 600 K the cubic forces are 32.5% of the harmonic ones, and we trust force constants of the lattice at rest only up to 30%. The fitted force constants give no imaginary phonon.", "Its phonons' widths are on average 72.1% of their frequencies, counting none as over 100%, where we trust this perturbation theory only up to 8%. Without four-phonon scattering, whose calculated rates are unsure once they are so high, the mean width would be 41.0%. The solution itself came to 0.41 W/(m K), as a mean over directions. That and the figures below may be far off, and count as no values. In our tests, crystals that were too anharmonic mostly came out at 0.4 to 0.9 times their measured conductivities, but CuI at 4 times. The force constants were fitted to the forces in 178 randomly displaced supercells, with Born charges found by perturbation theory with r²SCAN.", "By direction, the solution came to 0.38 W/(m K) along a, 0.43 along b and 0.39 along c, and its principal values are 0.38, 0.41 and 0.43. The lowest lies 11° from a.", "The heat capacity is 1.68 MJ/(m³ K). In displacements as large as classical thermal motion's, the cubic forces are 33% of the harmonic ones. The strongest bonds set that figure, which says little of a loosely held atom. Over all the modes, most of which carry little heat, the phonons' widths are on average 72.1% of their frequencies, and would be 41.0% without four-phonon scattering. Four-phonon collisions make 48% of the scattering of those that carry the heat.", "Half of the heat is carried by phonons below 52 cm⁻¹, and nine tenths below 386, in a spectrum that reaches 528 and whose widest gap runs from 399 to 508. Half is carried by free paths of over 0.08 nm, in modes that hold 6.8% of the heat capacity. Half is carried by phonons that are faster than 0.72 km/s, and half by those that live longer than 0.12 ps. These medians follow whichever modes still carry the heat, so more scattering can raise them.", "By frequency, in steps of 100 cm⁻¹ from zero, the shares of the heat are 70, 17, 0, 6, 0 and 7%. By branch, counted from the lowest at each wavevector, the first 6 carry 5, 13, 8, 9, 5 and 8%, and the other 18 together 52%.", "These are the 8 modes with the largest shares of the heat on this mesh of 1,458 wavevectors, each with its number of equivalent wavevectors, its frequency, speed and lifetime, and their joint share: branch 2 at q = (0, 0, 1/9), ×2, 10 cm⁻¹, 1.4 km/s, 1.7 ps, 1.8%; branch 4 at q = (2/9, 0, −1/9), ×2, 28 cm⁻¹, 2.8 km/s, 0.37 ps, 1.1%; branch 4 at q = (1/9, 0, −1/9), ×2, 19 cm⁻¹, 3.1 km/s, 0.20 ps, 1.0%; branch 2 at q = (1/9, 0, 0), ×2, 7 cm⁻¹, 1.7 km/s, 0.70 ps, 1.0%; branch 2 at q = (0, 1/9, 1/9), ×4, 11 cm⁻¹, 1.3 km/s, 0.65 ps, 0.9%; branch 4 at q = (1/9, 1/9, −1/9), ×4, 21 cm⁻¹, 2.4 km/s, 0.17 ps, 0.8%; branch 2 at q = (1/9, 0, −1/9), ×2, 7 cm⁻¹, 1.2 km/s, 1.1 ps, 0.7%; branch 4 at q = (2/9, 1/9, −1/9), ×4, 30 cm⁻¹, 2.5 km/s, 0.17 ps, 0.7%. The modes nearest Γ also stand for the longer waves that the mesh misses, so their shares, and those of the lowest frequencies, depend on the mesh. The four-phonon rates are sampled at random, so the lifetime and share of a mode that is scattered mostly that way can be far off.", "It would be 4% higher without four-phonon scattering, the same with one isotope of each element, and the same by relaxation times. Tunnelling between modes gives 97% of it, or 0.40 W/(m K), which is left out of the shares of the heat above. In grains of 100 nm, whose walls scatter every phonon, it is 0.41 W/(m K), or 100% as much. Of the heat in those grains, tunnelling aside, half is carried below 52 cm⁻¹ and nine tenths below 387, and the lowest three branches carry 27%. With the bulk crystal's tunnelling, the conductivity within such a grain is 0.38 W/(m K) along a, 0.43 along b and 0.39 along c. Tunnelling isn't calculated again for the mean values without four-phonon scattering, with one isotope of each element and in grains, but is held at 0.40 W/(m K).", "By the fitted force constants, the lowest optical mode at Γ is 12 cm⁻¹, moving the atoms mostly along b, with 47% of its kinetic energy on Ag, 35% on Hg and 17% on Se; and the lowest mode of the waves that double the cell, at q = (1/2, 1/2, 0), is 3 cm⁻¹, with 70% of its kinetic energy on Ag and 20% on Se (14% on Se1). Under 40 cm⁻¹ the fit can be off by tens of cm⁻¹, and can hide a weak instability.", "At 600 K its phonons are strongly damped. Heat then also shifts their frequencies, which is left out, and can change the value by a third or more.", "In its harmonic spectrum, by frozen waves, a mode at Γ or on the zone's boundary is too soft, beside the calculation's noise, to be sure of its frequency or that it's real.", "The remaining notes are on the crystal's structure and ground state.", "The crystal's relaxation moved far from the starting structure."]}, "run_times": {"this_property": ["Drawing of randomly displaced supercells: 1 s on 4 vCPUs (AMD EPYC).", "r²SCAN+rVV10 single point, 142 runs: from 9 s (32 atoms, 9 k-points) to 25 s (40 atoms, 12 k-points) on 16 vCPUs (AMD EPYC), summing to 35 min.", "r²SCAN+rVV10 single point, 40 runs (24 atoms): from 17 s (9 k-points) to 29 s (12 k-points) on 4 vCPUs (AMD EPYC), summing to 15 min.", "r²SCAN DFPT permittivity and Born charges with their ground state (8 atoms, 200 k-points, further k-points of its own for the field's response): 2.5 min on 16 vCPUs (Intel Xeon).", "phono3py and FourPhonon, phonon Boltzmann transport with three-phonon scattering and randomly sampled four-phonon processes, after a fit of force constants to given forces (8 atoms, 1,458 three-phonon q-points): 6.6 min on 16 vCPUs (AMD EPYC).", "Together these used 13 vCPU-hours."]}}